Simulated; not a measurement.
{"formula": "C6H2F4", "space_group": "C2/c", "property": "orbital make-up of the electronic states", "method": {"name": "r²SCAN+rVV10, with Löwdin's projections of the states", "program": "our DFT code", "known_error": "In our tests on 61 crystals, our DFT code and VASP agreed within 0.05 eV on a centre and 1 point on a share nine times in ten, but another choice of orbitals often changes a share by 10 to 60% of itself, and typically moves a centre by 0.1 eV, or by 0.3 for an early metal's d and 0.7 for a metal's p."}, "notes": ["Our DFT code projects the states on free atoms' orbitals, made orthogonal by Löwdin's method, and our own script averages over energy, so counts and shares are approximate.", "A shell's centre is the mean energy of the middle 80% of its filled states, over all its element's atoms, and its marks are the means around their 10% and 90% points. Its count includes its share of the bonds, so a formally empty shell has one too.", "Energies are from the valence-band top, and states are counted down to −12 eV. A shell may have gaps between its marks, so its centre is a mean and needn't be a level. Weight in a distant band can pull a mark far out, and the centre too.", "The shares of the highest filled and the lowest empty state are means over any states that are degenerate with them. Those within 0.3 eV can differ, since a flatter band nearby can outweigh that state.", "The rest of the states lies in shells that aren't named, such as most elements' outer s, or in no orbital, as between the atoms.", "The remaining notes are on the crystal's structure and ground state.", "In a crystal of molecules, the gap in r²SCAN+rVV10 was typically 35 to 45% narrower than by G₀W₀ in our tests."], "caution": "Some of these results are doubtful; see the notes after them.", "values": {"filled_shells": {"C 2p": {"electrons_per_atom": 2.5, "centre_eV": -5.43, "lower_mark_eV": -10.2, "upper_mark_eV": -0.7}, "H 1s": {"electrons_per_atom": 0.7, "centre_eV": -5.94, "lower_mark_eV": -10.2, "upper_mark_eV": -3.5}, "F 2p": {"electrons_per_atom": 5.3, "centre_eV": -6.16, "lower_mark_eV": -9.4, "upper_mark_eV": -3.2}}, "shares_within_0.3_eV_of_the_valence_band_top_percent": {"C 2p": 78, "F 2p": 21, "the rest": 1}, "shares_within_0.3_eV_of_the_conduction_band_bottom_percent": {"C 2p": 89, "F 2p": 5, "the rest": 6}, "shares_of_the_highest_filled_state_percent": {"C 2p": 79, "F 2p": 20, "the rest": 1}, "shares_of_the_lowest_empty_state_percent": {"C 2p": 89, "F 2p": 6, "the rest": 6}}, "structure": {"cell": {"a": 18.313, "b": 6.881, "c": 8.834, "beta": 113.84}, "sites": [["C", "8f", 0.0771, 0.2049, 0.2112], ["C", "8f", 0.0946, 0.3909, 0.2771], ["C", "8f", 0.1075, 0.0429, 0.3087], ["C", "8f", 0.1433, 0.4148, 0.4431], ["C", "8f", 0.1565, 0.0671, 0.4757], ["C", "8f", 0.1734, 0.2519, 0.5412], ["H", "8f", 0.0923, 0.1005, 0.7547], ["H", "8f", 0.1814, 0.0565, 0.0555], ["F", "8f", 0.0293, 0.1889, 0.0506], ["F", "8f", 0.064, 0.4539, 0.6822], ["F", "8f", 0.1607, 0.4069, 0.0066], ["F", "8f", 0.2199, 0.2795, 0.7021]], "relaxed_in": "r²SCAN+rVV10", "starting_structure": "a measured one from the Crystallography Open Database"}, "ground_state": {"method": "r²SCAN+rVV10", "program": "our DFT code", "energy_above_hull_meV_per_atom": 332, "magnetic_order": "none"}, "notes_on_the_results": {"notes": ["What a shell has below the lowest energy that is counted, as in the 2s bands of N, O and F, is left out, so its count can be short. That limit may run through a band here, so the marks and centres of C 2p and H 1s may depend on it.", "The remaining notes are on the crystal's structure and ground state.", "Its volume ends 8% smaller than in the measured structure from which it began. The calculation leaves out thermal and zero-point expansion.", "Another structure of this formula, a measured one (COD 7212333) in space group P2_1/c, made of separate C₆H₂F₄ molecules whose atoms are bonded differently, lies 10 meV per atom below the crystal."]}, "run_times": {"this_property": ["Our DFT code, r²SCAN+rVV10 single point with density of states (48 atoms, 48 k-points, 567-point k-mesh for the density of states): 2.8 min on 16 vCPUs (Intel Xeon)."]}}